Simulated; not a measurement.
{"formula": "YFe6Sn6", "space_group": "P6/mmm", "property": "electric field gradients and quadrupole couplings", "method": {"name": "r²SCAN", "program": "dft", "known_error": "In our tests on 74 crystals, none a known magnet or with a U, 83 quadrupole couplings lay typically 10% from the measured ones, but small ones can be far off, and in four salts with nearly degenerate d orbitals Fe's Mössbauer splittings were mostly 1.6 to 3 times too large."}, "notes": ["The gradients are for atoms at rest. Vzz is the tensor's principal value of largest size. A site's number counts its element's sites in the structure's order.", "Spin–orbit coupling is left out, which can move the gradients at and beside Sn. In our tests it moved some heavy elements' by next to nothing, and Bi's in Bi₂Se₃ by over half.", "The gradients are those of the magnetic state, whose order, uneven filling of the orbitals or slight distortion can give a site a gradient or an asymmetry that the structure's symmetry forbids. Where it makes a site's atoms differ, the largest is given.", "The remaining notes are on the crystal's structure and ground state.", "r²SCAN puts the magnetic metals Cr, Fe and Co too low in energy beside many of their compounds, so one that has been made can seem unstable, most of all where that element is among its competing phases. r²SCAN puts grey tin, the reference for Sn, about 0.1 eV per atom too far below white tin, the metal (against the real difference in Mehl et al., arXiv:2010.07168). So a metal's formation energy can be about 0.1 eV too high for each Sn atom, as our fit to measured intermetallics also finds, with a wide scatter. That changes its energy above the hull only where elemental Sn is a competing phase.", "r²SCAN can give a metal moments that are too large, or that the real one lacks, and can choose the wrong order."], "caution": "Some of these results are doubtful; see the notes after them.", "structure": {"cell": {"a": 5.421, "c": 8.954}, "sites": [["Y", "1a", 0, 0, 0], ["Fe", "6i", 0.5, 0, 0.2474], ["Sn", "2c", "1/3", "2/3", 0], ["Sn", "2d", "1/3", "2/3", 0.5], ["Sn", "2e", 0, 0, 0.3367]], "relaxed_in": "r²SCAN", "starting_structure": "a guess, made by putting other elements into another crystal's structure, and relaxing or resizing it with learned potentials"}, "values": {"sites": {"Y": {"Vzz_1e21_V_per_m2": -0.47, "asymmetry": 0.0}, "Fe": {"Vzz_1e21_V_per_m2": 3.22, "asymmetry": 0.68, "Vzz_axis": "along c"}, "Sn1": {"Vzz_1e21_V_per_m2": -13.1, "asymmetry": 0.0}, "Sn2": {"Vzz_1e21_V_per_m2": -21.0, "asymmetry": 0.0}, "Sn3": {"Vzz_1e21_V_per_m2": -4.65, "asymmetry": 0.0}}}, "ground_state": {"method": "r²SCAN", "program": "dft", "energy_above_hull_meV_per_atom": 71, "magnetic_order": "antiferromagnetic"}, "notes_on_the_results": {"notes": ["By Löwdin's projections, Fe's d orbitals hold 6.80 electrons, and dxy + dx²−y² − (dxz + dyz)/2 − dz² is +0.02, with z along the axis of Vzz. These counts move charge from anions to cations, so they compare only between sites with like neighbours, and to about 0.03 electron. A positive imbalance makes Vzz more positive, but uneven p orbitals, which aren't counted, often outweigh it.", "At Y, Sn1, Sn2 and Sn3, a coarser mesh of k-points may change the gradient by up to a quarter, or by 0.04 × 10²¹ V/m² where it is small."]}, "run_times": {"this_property": ["r²SCAN single point with electric field gradients, 2 runs (13 atoms, spin-polarised): 1.7 min (486 k-points) and 2.0 min (1,008 k-points) on 16 vCPUs (Intel Xeon).", "r²SCAN single point (13 atoms, 486 k-points, spin-polarised): 88 s on 16 vCPUs (Intel Xeon).", "Together these used 82 vCPU-minutes."]}}